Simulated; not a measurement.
{"formula": "NiPd9Pt2", "space_group": "P4/mmm", "property": "relaxed structure and formation energy", "method": {"name": "r²SCAN", "program": "dft", "known_error": "On magnetic metals in our tests, it missed measured formation enthalpies by 0.08 eV per atom and volumes by 2% on average. Its competing phases and elements may have used any of our builds. Put on one zero, their energies agreed within 0.13 meV per atom in nine of ten, but about one magnetic run in fifty ended in another state."}, "notes": ["A learned potential took the relaxation's first steps, and DFT finished it. No distortion of lower symmetry was looked for, except any that an order of spins or orbitals brings, so the crystal may be unstable against one.", "The values with spin–orbit coupling rest on a further run, with no atom moved and the spins started along c. All the others leave it out.", "The hull is built from a list of measured and predicted phases of these elements, in the same method. Most of those were relaxed by a learned potential and then loosely by DFT, which in a few left the potential's cell as it was.", "In our tests the cohesive energies of 22 transition metals missed by 0.4 eV per atom on average, and a compound carries its elements' errors in proportion.", "The states at the Fermi level are averaged over about 0.1 eV.", "A label such as Pd1 counts that element's sites, in the structure's order.", "The formation energy is relative to ferromagnetic fcc Ni, fcc Pd (ferromagnetic in r²SCAN, unlike the real metal; the moments lower that metal by about 10 meV per Pd atom) and fcc Pt.", "Our list of phases has no other structure of this formula, so none was compared.", "r²SCAN can give a metal moments that are too large, or that the real one lacks, and can choose the wrong order."], "values": {"formation_energy_eV_per_atom": -0.006, "energy_above_hull_meV_per_atom": 34, "cohesive_energy_eV_per_atom": 4.42, "band_gap_eV": 0.0, "states_at_fermi_level_per_eV_per_atom": 1.25, "unenhanced_sommerfeld_coefficient_mJ_per_K2_per_mol_of_atoms": 2.96, "density_g_per_cm3": 13.24, "volume_Å3_per_atom": 14.7, "magnetic_order": "ferromagnetic", "kind_of_order_is_decided_in_this_method": true, "net_moment_μB_per_formula_unit": 4.9, "formation_energy_with_spin_orbit_eV_per_atom": -0.007, "band_gap_with_spin_orbit_eV": 0.0, "states_at_fermi_level_with_spin_orbit_per_eV_per_atom": 1.38, "dimensions_of_bonding": 3, "is_polar": false, "nearest_neighbours_Å": {"Ni–Pd": 2.69, "Pd–Pd": 2.69, "Pd–Pt": 2.75}, "neighbours": {"Ni": "12 Pd (8 at 2.69 and 4 at 2.75 Å) [cuboctahedron]", "Pd1": "8 Pd at 2.69 Å and 4 Ni at 2.75 Å [cuboctahedron]", "Pd2": "8 Pd (4 at 2.75 and 4 at 2.79 Å) and 4 Pt at 2.77 Å [cuboctahedron]", "Pd3": "4 Pt at 2.75 Å and 8 Pd (4 at 2.77 and 4 at 2.79 Å) [cuboctahedron]", "Pd4": "2 Ni at 2.69 Å, 8 Pd (2 at 2.69, 4 at 2.75 and 2 at 2.77 Å) and 2 Pt at 2.79 Å [cuboctahedron]", "Pt": "12 Pd (4 at 2.75, 4 at 2.77 and 4 at 2.79 Å) [cuboctahedron]"}, "shortest_distances_of_other_pairs_Å": {"Ni–Pt": 3.88, "Ni–Ni": 3.88, "Pt–Pt": 3.88}, "lowest_mixture_of_other_formulas": [{"formula": "Pd", "share_of_atoms": 0.583}, {"formula": "NiPd2Pt2", "space_group": "I4/mmm", "share_of_atoms": 0.417, "formation_energy_eV_per_atom": -0.096, "structure_is_by_analogy": true}], "energy_above_that_mixture_meV_per_atom": 34}, "structure": {"cell": {"a": 3.882, "c": 11.701}, "sites": [["Ni", "1a", 0, 0, 0], ["Pd", "1c", 0.5, 0.5, 0], ["Pd", "2e", 0, 0.5, 0.5], ["Pd", "2h", 0.5, 0.5, 0.329], ["Pd", "4i", 0, 0.5, 0.1596], ["Pt", "2g", 0, 0, 0.3312]], "relaxed_in": "r²SCAN", "before_relaxation": {"source": "a calculated one from the Alexandria database", "space_group": "P4/mmm", "cell": {"a": 3.928, "c": 11.787}, "sites": [["Ni", "1a", 0, 0, 0], ["Pd", "1c", 0.5, 0.5, 0], ["Pd", "2e", 0, 0.5, 0.5], ["Pd", "2h", 0.5, 0.5, 0.3292], ["Pd", "4i", 0, 0.5, 0.1602], ["Pt", "2g", 0, 0, 0.3312]]}}, "run_times": {"relaxation_and_ground_state": ["The learned potential PET-OMat, first guess at the structure, which DFT may not use (12 atoms): 12 s on 4 vCPUs (AMD EPYC).", "r²SCAN single point (12 atoms, 50 k-points, spin-polarised): 24 s on 4 vCPUs (AMD EPYC).", "r²SCAN single point, 6 runs (24 atoms, spin-polarised, light settings): from 40 s (98 k-points) to 72 s (100 k-points) on 16 vCPUs (AMD EPYC), summing to 5.3 min.", "r²SCAN relaxation, 4 runs (spin-polarised): from 20 s (12 atoms, 200 k-points, 5 steps) to 79 s (24 atoms, 243 k-points, 4 steps) on 16 vCPUs (AMD EPYC), summing to 3.2 min.", "r²SCAN single point, 13 runs (12 atoms, light settings): from 13 s (243 k-points) to 29 s (243 k-points, spin-polarised) on 4 vCPUs (AMD EPYC), summing to 5.1 min.", "r²SCAN single point, 4 runs (spin-polarised): from 14 s (12 atoms, 243 k-points, light settings) to 45 s (24 atoms, 100 k-points, light settings) on 16 vCPUs (AMD EPYC), summing to 1.9 min.", "r²SCAN single point with band energies (12 atoms, 486 k-points, bands at 126 k-points, spin-polarised): 30 s on 16 vCPUs (AMD EPYC).", "r²SCAN single point with density of states (12 atoms, 128 k-points, 1,024-point k-mesh for the density of states, spin-polarised): 41 s on 16 vCPUs (AMD EPYC).", "r²SCAN+SOC single point with density of states (12 atoms, 128 k-points, 1,024-point k-mesh for the density of states): 3.8 min on 16 vCPUs (AMD EPYC).", "Together these used 4.5 vCPU-hours."]}}